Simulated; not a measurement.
{"formula": "Ca4SiN4", "space_group": "P2_1/c", "property": "point defect", "of": {"defect": "Li on Ca's site", "site": ["Ca", "4e", 0.3548, 0.6514, 0.2317]}, "method": {"name": "DD-RSH-CAM supercell at one k-point, with the atoms held where r²SCAN left them after a search in PBEsol, and corrected for its size", "program": "VASP 6.6.1, with our DFT code for the band gap and the permittivities, and pydefect 0.10.1 for the correction", "known_error": "Four deep acceptors' levels were 0.4 to 1.2 eV deeper than measured."}, "notes": ["Only the nearest neighbours are listed, so longer bonds may be left out.", "The remaining notes are on the crystal's structure and ground state.", "The gap in r²SCAN is typically 20 to 30% too narrow, by our tests."], "caution": "Some of these results are doubtful; see the notes after them.", "structure": {"cell": {"a": 9.138, "b": 5.958, "c": 10.952, "beta": 116.29}, "sites": [["Ca", "4e", 0.0459, 0.0805, 0.3787], ["Ca", "4e", 0.149, 0.0776, 0.154], ["Ca", "4e", 0.3548, 0.6514, 0.2317], ["Ca", "4e", 0.4194, 0.244, 0.4563], ["Si", "4e", 0.233, 0.6464, 0.4516], ["N", "4e", 0.0941, 0.7458, 0.5114], ["N", "4e", 0.1626, 0.0684, 0.8256], ["N", "4e", 0.3001, 0.621, 0.8885], ["N", "4e", 0.3984, 0.5306, 0.6047]], "relaxed_in": "r²SCAN", "starting_structure": "a measured one from the Crystallography Open Database"}, "values": {"host_band_gap_eV": 2.93, "stable_charges": null, "transition_levels": [{"charges": "+2/0", "above_valence_band_eV": null, "below_conduction_band_eV": null}, {"charges": "0/-1", "above_valence_band_eV": 1.08, "below_conduction_band_eV": 1.85}]}, "ground_state": {"method": "r²SCAN", "program": "our DFT code", "energy_above_hull_meV_per_atom": 0, "magnetic_order": "none"}, "notes_on_the_results": {"notes": ["Charges from +3 to −1 were calculated, in a supercell of 72 atoms whose images lie 10.9 Å apart. There, at one mean-value k-point, away from Γ, VASP relaxed 16 defect structures with PBEsol, and then, with r²SCAN, the best at each charge that the defect held. A relaxation stops, often at its first step in the second functional, once it is predicted to gain under 4 meV more in the first or 8 meV in the second, and that gain is counted. One that runs out of steps may have up to 50 meV left. The size correction (after Kumagai and Oba) uses a static permittivity of 13.2 to 17.7 by axis. Of three sites it is on the one that is lowest at a charge of −1, by 0.01 and 0.05 eV in PBEsol. Its other charges were started only there, and on another site its levels may differ. Of the four sites that Ca has, only three were calculated.", "VASP then ran DD-RSH-CAM on six of the defect's structures and on the perfect cell, with the atoms held. Those are the states that were stable in r²SCAN or might become so, and the hybrid hasn't tested any other charge. The valence-band top is the perfect cell's highest level, moved by r²SCAN's step from its k-point to the true top, and the gap of 2.9 eV is DD-RSH-CAM's by our DFT code. DD-RSH-CAM's share of exact exchange falls from 100% at short range to 19% at long range, which is the inverse of the crystal's electronic permittivity, and is half way between at 0.4 Å.", "At a charge of +1 it was run only without spin, between two states that have spin. So a lower state there may have been missed, and the level that skips it isn't settled.", "As the Fermi level rises through the gap, the defect's charge seems to go from +2 to 0, then −1. (+2/0) isn't settled, and came out 0.35 eV above the valence-band top and 2.58 eV below the conduction-band bottom. It takes more than one electron at once (negative U), and there the charge +1 lies 0.14 eV higher. (0/−1) lies 1.08 eV above the valence-band top and 1.85 eV below the conduction-band bottom.", "Counting from the valence-band top, the study from r²SCAN's energies, in HSE06's gap of 2.5 eV, has (0/−1) at 0.71 eV. That puts (0/−1) 1.75 eV below HSE06's conduction-band bottom.", "At a charge of −1, it has 3 N at 2.26 to 2.32 Å, where Ca had 5 N at 2.41 to 2.73 Å (of which 2 N are now 2.90 to 3.26 Å away), and lies 0.4 Å off the site. At a charge of 0, with one unpaired electron and 81% of the atoms' spin on two N, it has 3 N at 2.22 to 2.27 Å, where Ca had 5 N at 2.41 to 2.73 Å (of which 2 N are now 2.96 to 3.27 Å away), and lies 0.5 Å off the site. At a charge of +2, with one unpaired electron and 79% of the atoms' spin on two N, it has 4 N at 2.11 to 2.36 Å, where Ca had 5 N at 2.41 to 2.73 Å (of which 1 N is now 2.97 Å away), and lies 0.3 Å off the site, and one N atom has moved 0.9 Å towards the defect's site, and two N have formed a bond of 1.70 Å.", "At a charge of +2, DD-RSH-CAM leaves a force of 1.0 eV/Å, net of any in the perfect cell, on an atom, so that state might gain up to some tenths of an eV by relaxing.", "The remaining notes are on the crystal's structure and ground state.", "Learned potentials relaxed some other structures of this formula and put them higher, and DFT didn't calculate them, so one may still be lower."]}, "run_times": {"this_property": ["Our DFT code, r²SCAN DFPT permittivity and Born charges with their ground state (36 atoms, 36 k-points, further k-points of its own for the field's response): 74 s on 16 vCPUs (AMD EPYC).", "Our DFT code, RPA@r²SCAN dielectric matrix at one q-point with its ground state (36 atoms, 2 k-points, 2,230 empty bands, 100 eV screening cutoff): 84 s on 16 vCPUs (AMD EPYC).", "Our DFT code, DD-RSH-CAM single point (36 atoms, 24 k-points): 4.0 min on 32 vCPUs (Intel Xeon).", "Our DFT code, r²SCAN single point (36 atoms, 24 k-points): 13 s on 4 vCPUs (Intel Xeon 6975P-C).", "Our DFT code, HSE06 single point (36 atoms, 24 k-points): 2.1 min on 32 vCPUs (AMD EPYC).", "Our DFT code, r²SCAN single point with band energies (36 atoms, 50 k-points, bands at 4 k-points): 9 s on 16 vCPUs (AMD EPYC).", "Our DFT code, r²SCAN DFPT Γ-point phonons, permittivity and Born charges with their ground state (36 atoms, 36 k-points, further k-points of its own for the field's response): 1.9 min on 16 vCPUs (AMD EPYC).", "pydefect, finite-size charge corrections, 30 runs: 2 to 3 s each on 4 vCPUs, summing to 62 s.", "Its runs, timed or not, include those on the perfect crystal, and the semilocal search for the defect's structures."]}}